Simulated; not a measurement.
{"formula": "GaAs", "space_group": "F-43m", "property": "point defect", "of": {"defect": "Ce on Ga's site"}, "method": {"name": "HSE06 supercell at one k-point, with the atoms relaxed from where r²SCAN left them after a search in PBEsol, and corrected for its size, with r²SCAN's changes of energy in a larger supercell of 128 atoms", "program": "VASP 6.6.1, with our DFT code for the band gap and the permittivities, and pydefect 0.10.1 for the correction", "known_error": "Levels of a 4f shell weren't checked against measurement, but in r²SCAN Eu's lay 1.1 and 2.9 eV nearer the valence band, in two crystals, than an empirical model of spectra puts them; those tests had no larger supercell and no relaxation in the hybrid."}, "notes": ["Only the nearest neighbours are listed, so longer bonds may be left out."], "structure": {"cell": {"a": 5.666}, "sites": [["Ga", "4a", 0, 0, 0], ["As", "4c", 0.25, 0.25, 0.25]], "relaxed_in": "r²SCAN", "starting_structure": "a measured one from the Crystallography Open Database"}, "values": {"host_band_gap_eV": 1.35, "stable_charges": [0], "further_charges_may_be_stable": true, "transition_levels": []}, "ground_state": {"method": "r²SCAN", "program": "our DFT code", "energy_above_hull_meV_per_atom": 0, "magnetic_order": "none"}, "notes_on_the_results": {"notes": ["Charges from +1 to −3 were calculated, in a supercell of 54 atoms whose images lie 12.0 Å apart. There, at one mean-value k-point, away from Γ, VASP relaxed 19 defect structures with PBEsol, and then, with r²SCAN, the best at each charge that the defect held. A relaxation stops, often at its first step in the second functional, once it is predicted to gain under 4 meV more in the first or 8 meV in the second, and that gain is counted. One that runs out of steps may have up to 50 meV left. The size correction (after Kumagai and Oba) uses a static permittivity of 13.6.", "VASP then relaxed the perfect cell and five of the defect's structures in HSE06, on the same lattice. The perfect cell's atoms hardly moved. The valence-band top is the perfect cell's highest level, moved by r²SCAN's step from its k-point to the true top, and the gap of 1.4 eV is HSE06's by our DFT code.", "With r²SCAN, VASP also relaxed the states that are stable or nearly so in a larger supercell, of 128 atoms whose images lie 16.0 Å apart, and corrected them likewise. That changed their energies by +0.10 eV at +1 and +0.01 eV at 0. HSE06 wasn't run in that cell, and its energies at those charges are given the same changes.", "The defect is neutral at every Fermi level, with no level found in the gap. No positive state was found to be stable in the gap (though the crossing (+1/0) lies only 0.32 eV inside the valence band). No negative state was found to be stable in the gap.", "Counting from the valence-band top, the study from r²SCAN's energies, in the same gap, has (+1/0) at 0.26 eV.", "At a charge of 0, with one unpaired electron and 98% of the atoms' spin on one Ce, it has 4 As at 2.72 to 3.19 Å and 3 Ga at 3.27 to 3.31 Å, where Ga had 4 As at 2.45 Å, and lies 1.2 Å off the site.", "At a charge of −3 the run of a structure that isn't among the stable ones in r²SCAN didn't finish soundly, and is left out.", "The defect's own relaxation in HSE06 gained 0.06 eV at +1, 0.01 eV at 0, 0.01 eV at −1 and 0.06 eV at −2.", "Where Ce has a partly filled d or f shell, its levels are less sure, since its starting structures and spins are r²SCAN's, and a hybrid too can misplace such a shell. Spin–orbit coupling is left out, though it is strong in the f shell of Ce.", "The remaining notes are on the crystal's structure and ground state.", "At its size, the gap in r²SCAN is typically 20 to 40% too narrow, by our tests, and can be under half the real one."]}, "run_times": {"this_property": ["Our DFT code, r²SCAN single point (2 atoms, 6×6×6 k-mesh): 3 s on 4 vCPUs (AMD EPYC).", "Our DFT code, HSE06 single point with band energies (2 atoms, 7×7×7 k-mesh, bands at 1 k-point): 8 s on 16 vCPUs (AMD EPYC).", "Our DFT code, r²SCAN single point with band energies (2 atoms, 7×7×7 k-mesh, bands at 4 k-points): 4 s on 4 vCPUs (AMD EPYC).", "Our DFT code, r²SCAN DFPT Γ-point phonons, permittivity and Born charges with their ground state (2 atoms, 8×8×8 k-mesh, 8×8×8 k-mesh for the density and further k-points of its own for the field's response): 16 s on 4 vCPUs (Intel Xeon).", "pydefect, finite-size charge corrections, 25 runs: 1 to 3 s each on 4 vCPUs, summing to 51 s.", "Its runs, timed or not, include those on the perfect crystal, and the semilocal search for the defect's structures."]}}